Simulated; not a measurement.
{"formula": "LaIr2", "space_group": "Fd-3m", "property": "relaxed structure and ground state", "method": {"name": "vdW-DF-cx", "program": "VASP 6.6.1", "in_general": "The crystal is relaxed with density functional theory in VASP, a plane-wave PAW code, using vdW-DF-cx, a nonlocal van der Waals functional, with spin. DFT starts from a learned potential's guess (PET-MAD or PET-OMat) where that lies near the starting structure, and from the starting structure too where the guess goes far. A few collinear magnetic orders are tried wherever a moment survives, and the relaxation keeps the starting symmetry unless such an order lowers it. All this is at 0 K, for perfectly ordered crystals, without zero-point energy, spin–orbit coupling or a Hubbard U. VASP gives the energies, forces and stresses, and our own optimiser moves the atoms and the cell, with the stress corrected for the finite cutoff."}, "structure": {"origin_choice": 2, "cell": {"a": 7.653}, "sites": [["La", "8a", 0.125, 0.125, 0.125], ["Ir", "16d", 0.5, 0.5, 0.5]], "relaxed_in": "vdW-DF-cx", "starting_structure": "a measured one from the Crystallography Open Database", "before_relaxation": {"space_group": "Fd-3m", "origin_choice": 2, "cell": {"a": 7.686}, "sites": [["La", "8a", 0.125, 0.125, 0.125], ["Ir", "16d", 0.5, 0.5, 0.5]]}}, "values": {"volume_Å3_per_atom": 18.67, "density_g_per_cm3": 15.51, "formation_energy_eV_per_atom": -0.721, "band_gap_eV": 0.0, "magnetic_order": "none"}, "measured": ["Measured at an unlisted temperature: a = 7.686 Å (Compton and Matthias, Acta Crystallographica 12, 651, 1959; COD 2310884). The relaxed volume is 1.3% smaller."], "notes_on_the_results": {"notes": ["Relaxed LaIr₂: space group Fd-3m, 6 atoms in the primitive cell, 18.67 Å³ per atom, 15.51 g/cm³", "Neighbours: La has 12 Ir at 3.17 Å and 4 La at 3.31 Å. Ir has 6 Ir at 2.71 Å and 6 La at 3.17 Å [icosahedron].", "Formation energy: −0.721 eV per atom, from double hcp La (space group P6_3/mmc) and fcc Ir (space group Fm-3m).", "Magnetism: no moments. No lower state came from starting with parallel spins.", "Band gap (vdW-DF-cx): none, so it is a metal. The density of states at the Fermi level, averaged over about 0.1 eV, is 0.35 per eV per atom."]}, "run_times": {"this_calculation": ["VASP, vdW-DF-cx single point, 4 runs (6 atoms): from 26 s (6×6×6 k-mesh, light settings) to 61 s (6×6×6 k-mesh, spin-polarised, light settings) on 16 vCPUs (AMD EPYC), summing to 3.1 min.", "The learned potential PET-OMat, finite-difference Hessian to precondition DFT's relaxation (6 atoms): 9 s on 4 vCPUs (AMD EPYC).", "VASP, vdW-DF-cx relaxation (6 atoms, 6×6×6 k-mesh, 4 steps): 2.1 min on 16 vCPUs (AMD EPYC).", "VASP, vdW-DF-cx single point with band energies (6 atoms, 432 k-points, bands at 45 k-points): 95 s on 16 vCPUs (AMD EPYC).", "Together these used 1.8 vCPU-hours."]}}